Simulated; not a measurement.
{"material": "amorphous SiO₂/largely crystalline HfO₂ with an oxide layer of 50% Al and 50% Ga", "family": "dipole layers between amorphous silica and largely crystalline hafnia", "design": {"dopant": "Ga", "codopant": "Al", "share": 50}, "added_cations_1e14_per_cm2": {"Al": 3.63, "Ga": 3.63}, "method": "Learned potentials made this structure. NEP89 quenched the two films, and PET-MAD relaxed them, and then, with every mass set to 25 u, melted the middle of the stack at 5000 K, held it at 3200 K for 4.5 ps, cooled it to 1400 K in 9 ps and then to 100 K, and relaxed it. r²SCAN at 500 eV (PAW, Γ point, dipole correction) then relaxed it for up to 12 steps, towards 0.12 eV/Å. Atoms tagged 0 stayed where the potentials put them, and those tagged 2 moved as one body. The undoped stacks' and crystalline oxides' values were calculated beforehand in the DFT code, with the same PAW files. A threshold shift is the vacuum step of a blank, which is the same stack with a layer of HfO₂, less this stack's.", "check_against_measurements": "This method missed its check: for six elements, differences between mean shifts were 0.32 V off, where 0.25 was allowed and predicting no change gives 0.44. That supports a large change's direction, and not its size. The other quantities are unchecked. Measured with Al alone, in other stacks: +40 mV for each 10¹⁴/cm² (Suarez-Segovia et al., IEEE Electron Device Letters), and +0.12 V for 0.56 nm of its oxide (Zheng et al., IEEE Transactions on Electron Devices, 2022). No measured shift was compared for Ga.", "limits": "There is no silicon channel, gate metal or fixed charge, and the layer was put at the interface by hand. The potentials have no explicit long-range electrostatics. PET-MAD's energies favour large dipoles more than r²SCAN's do, so it probably exaggerates differences between layers. The slab's free faces can set its gap. The melt's height is fixed by an assumed volume for each oxide, which the added thickness mostly repeats.", "note": "This is one small glass. Its step scatters from glass to glass by 0.6 to 1.2 V, depending on the layer, so only the mean of many is a prediction. A state's shares are as the DFT code divides it among the atoms, and another division would give other shares.", "zero_of_the_shifts": "The blank only adds HfO₂ to HfO₂, which should shift nothing, yet its vacuum step lies 0.26 ± 0.05 V from that of the stack with no layer, for an unknown cause. So the zero of these shifts is unsure by about that much, and those from the blank were mostly more negative than the measured ones.", "threshold_shift_of_all_cells_V": {"mean": 0.173, "standard_error": 0.076, "cells": 128, "mean_from_the_stack_with_no_layer": 0.437}, "r2SCAN": {"vacuum_step_hafnia_less_silica_eV": -1.198, "slab_gap_eV": 4.222, "highest_filled_state_shares": {"O": 0.95, "Si": 0.0, "Hf": 0.05, "Ga": 0.0, "Al": 0.0}, "lowest_empty_state_shares": {"O": 0.54, "Si": 0.03, "Hf": 0.07, "Ga": 0.31, "Al": 0.04}, "threshold_shift_V": -0.327, "largest_force_left_eV_per_angstrom": 0.102, "dopants": {"Al": {"effective_coordination_number": 3.78, "oxygen_bond_angstrom": 1.769, "share_of_its_oxygens_on_Si": 0.53, "share_of_its_oxygens_on_Hf": 0.33}, "Ga": {"effective_coordination_number": 4.62, "oxygen_bond_angstrom": 1.899, "share_of_its_oxygens_on_Si": 0.25, "share_of_its_oxygens_on_Hf": 0.69}}, "Si_O_Si_bridges": 43, "oxygens_on_one_Si": 10, "O_O_bonds": 0}, "structure_from_the_learned_potentials": {"cell_angstrom": [10.5, 10.5, 29.0], "elements": "O Si Si O O O Si O O O O Si O Si Si O Si Si O O O Si Si O O O O O O O O O Si O O O Si Si O O O Si O O O O Si O Si O Si O O O O Si O O Si Si O O Si Si O O Si O Si O O O Hf O O Hf O O Hf O O O Hf Hf Hf O O Hf O O Hf O O Hf O O O Hf O O O O O O Hf Hf O O O O O O O O O O O Hf Hf O O O O O O Hf Hf O O Hf O O Hf Hf Hf O O O O Hf O Hf Hf Hf O Ga O O O O O O Ga Ga O Al O Ga O O Al Al O Al", "tags": "11011110011110101111101110110111100101000000001100000110011111001001000012212211222112212211122211111112211121121222122111212212221122222111122111111111111111111111", "positions_angstrom": [[1.497, 2.437, 9.721], [1.903, 8.106, 9.603], [0.545, 3.571, 9.089], [0.794, 2.106, 12.23], [10.499, 4.457, 10.406], [8.501, 2.56, 11.855], [4.787, 2.597, 11.763], [4.433, 6.752, 5.502], [5.133, 9.379, 5.998], [8.59, 8.916, 10.656], [4.868, 5.499, 9.748], [9.944, 5.077, 11.823], [8.659, 8.016, 13.763], [8.955, 9.348, 7.138], [4.396, 1.488, 14.551], [5.259, 4.156, 5.558], [9.65, 7.719, 10.804], [7.519, 8.366, 14.799], [10.164, 6.774, 12.12], [5.242, 2.002, 10.308], [8.327, 5.058, 12.056], [8.358, 6.497, 8.392], [3.712, 9.831, 11.453], [5.994, 3.621, 12.226], [3.256, 3.148, 11.604], [4.256, 7.725, 7.939], [9.046, 6.569, 9.849], [0.143, 4.415, 13.08], [6.817, 6.023, 8.316], [4.724, 1.503, 12.952], [6.03, 8.2, 14.298], [5.276, 0.186, 15.091], [5.796, 0.574, 9.722], [9.848, 2.943, 8.114], [9.446, 10.3, 8.352], [3.768, 9.292, 12.954], [4.066, 5.213, 5.936], [2.052, 2.079, 11.216], [5.896, 3.523, 7.968], [5.955, 1.586, 6.042], [10.474, 4.151, 5.825], [6.244, 3.152, 6.422], [1.408, 8.662, 8.175], [2.59, 8.597, 5.934], [10.284, 9.016, 6.213], [8.441, 7.936, 7.712], [7.478, 3.773, 11.566], [9.811, 0.601, 10.927], [6.064, 0.06, 6.656], [7.864, 3.404, 6.236], [1.165, 8.214, 6.642], [2.559, 4.74, 5.488], [1.379, 4.453, 7.991], [7.406, 0.593, 9.805], [2.752, 0.63, 11.235], [1.242, 4.994, 6.44], [0.971, 6.608, 6.471], [2.436, 6.572, 9.438], [9.754, 1.564, 12.245], [8.835, 10.366, 9.892], [5.194, 10.025, 10.787], [7.215, 4.06, 10.006], [9.262, 3.897, 6.9], [3.867, 6.323, 8.729], [3.085, 8.777, 10.408], [5.434, 0.229, 8.156], [4.122, 8.143, 6.341], [0.582, 8.322, 10.48], [6.134, 4.733, 9.029], [9.126, 5.378, 7.542], [7.634, 10.082, 6.499], [3.843, 5.244, 7.535], [1.743, 10.082, 15.83], [5.593, 7.674, 21.695], [5.592, 10.397, 21.502], [0.657, 2.453, 17.599], [9.093, 7.673, 21.694], [7.345, 5.187, 23.456], [0.341, 7.51, 18.36], [7.377, 3.832, 19.734], [9.095, 10.397, 21.502], [0.342, 2.746, 23.506], [9.093, 3.894, 23.083], [9.29, 4.663, 19.446], [7.376, 2.38, 18.293], [3.842, 5.188, 23.457], [9.091, 2.423, 21.694], [3.74, 7.737, 17.701], [3.842, 7.996, 23.509], [7.342, 2.746, 23.512], [9.059, 10.125, 19.388], [0.27, 0.976, 19.549], [6.388, 4.011, 17.402], [9.094, 9.143, 23.085], [0.344, 7.996, 23.508], [0.344, 10.438, 23.459], [7.884, 9.849, 15.411], [2.361, 4.875, 19.302], [3.553, 8.661, 15.865], [9.123, 8.541, 18.023], [7.335, 6.388, 19.765], [7.229, 9.08, 19.729], [0.384, 8.944, 19.774], [0.342, 5.188, 23.457], [2.094, 3.893, 23.083], [7.237, 7.727, 18.231], [2.161, 6.41, 17.891], [3.896, 6.234, 19.858], [7.343, 10.436, 23.459], [3.771, 1.02, 19.858], [0.055, 0.695, 16.295], [9.095, 5.147, 21.499], [0.609, 3.761, 19.397], [2.094, 10.396, 21.502], [5.594, 5.148, 21.501], [5.594, 2.423, 21.696], [7.553, 1.848, 15.914], [5.594, 3.894, 23.084], [7.342, 6.559, 21.983], [1.685, 8.936, 17.615], [8.18, 0.486, 17.785], [0.341, 6.226, 19.88], [2.094, 2.422, 21.694], [7.245, 1.116, 19.933], [3.843, 2.747, 23.51], [3.843, 1.307, 21.985], [5.687, 5.08, 19.3], [7.344, 7.995, 23.511], [2.092, 5.147, 21.5], [2.093, 9.143, 23.084], [9.2, 3.085, 18.061], [3.819, 9.057, 19.201], [0.342, 6.558, 21.982], [5.594, 9.144, 23.085], [0.342, 1.308, 21.984], [2.093, 7.674, 21.692], [3.843, 10.437, 23.46], [4.189, 3.727, 19.391], [9.281, 5.959, 17.84], [1.988, 10.226, 19.347], [2.308, 0.938, 17.688], [7.342, 1.308, 21.985], [3.842, 6.559, 21.983], [5.55, 10.298, 19.396], [9.422, 1.026, 13.708], [8.673, 5.885, 16.121], [4.956, 2.871, 15.179], [0.822, 8.794, 14.633], [0.326, 3.394, 15.919], [2.448, 3.464, 17.733], [5.452, 6.624, 17.853], [2.892, 0.976, 14.891], [6.638, 3.457, 15.635], [6.541, 0.198, 16.501], [8.223, 4.417, 15.115], [10.296, 7.546, 13.999], [10.231, 6.135, 15.093], [3.749, 2.212, 18.312], [7.606, 7.342, 16.123], [5.9, 9.221, 17.56], [4.584, 9.097, 14.468], [10.131, 4.349, 14.71], [5.456, 1.324, 17.883], [9.014, 0.783, 15.387]]}, "structure_after_r2SCAN": {"cell_angstrom": [10.5, 10.5, 29.0], "elements": "O Si Si O O O Si O O O O Si O Si Si O Si Si O O O Si Si O O O O O O O O O Si O O O Si Si O O O Si O O O O Si O Si O Si O O O O Si O O Si Si O O Si Si O O Si O Si O O O Hf O O Hf O O Hf O O O Hf Hf Hf O O Hf O O Hf O O Hf O O O Hf O O O O O O Hf Hf O O O O O O O O O O O Hf Hf O O O O O O Hf Hf O O Hf O O Hf Hf Hf O O O O Hf O Hf Hf Hf O Ga O O O O O O Ga Ga O Al O Ga O O Al Al O Al", "tags": "11011110011110101111101110110111100101000000001100000110011111001001000012212211222112212211122211111112211121121222122111212212221122222111122111111111111111111111", "positions_angstrom": [[1.505, 2.448, 9.714], [1.906, 8.098, 9.59], [0.545, 3.571, 9.089], [0.82, 2.074, 12.226], [10.481, 4.466, 10.36], [8.529, 2.583, 11.849], [4.799, 2.6, 11.717], [4.433, 6.752, 5.502], [5.133, 9.379, 5.998], [8.605, 8.928, 10.646], [4.866, 5.495, 9.746], [9.946, 5.078, 11.771], [8.666, 7.97, 13.589], [8.955, 9.348, 7.138], [4.351, 1.437, 14.425], [5.259, 4.156, 5.558], [9.666, 7.732, 10.789], [7.493, 8.332, 14.583], [10.216, 6.75, 12.067], [5.25, 2.025, 10.259], [8.332, 5.082, 12.031], [8.358, 6.497, 8.392], [3.708, 9.836, 11.379], [6.008, 3.609, 12.216], [3.266, 3.147, 11.59], [4.256, 7.725, 7.939], [9.058, 6.584, 9.84], [0.169, 4.385, 12.991], [6.817, 6.023, 8.316], [4.743, 1.447, 12.842], [6.023, 8.186, 14.026], [5.214, 0.128, 14.959], [5.806, 0.588, 9.708], [9.848, 2.943, 8.114], [9.446, 10.3, 8.352], [3.691, 9.269, 12.865], [4.066, 5.213, 5.936], [2.064, 2.078, 11.198], [5.896, 3.523, 7.968], [5.955, 1.586, 6.042], [10.474, 4.151, 5.825], [6.244, 3.152, 6.422], [1.408, 8.662, 8.175], [2.59, 8.597, 5.934], [10.284, 9.016, 6.213], [8.441, 7.936, 7.712], [7.494, 3.783, 11.558], [9.819, 0.625, 10.897], [6.064, 0.06, 6.656], [7.864, 3.404, 6.236], [1.165, 8.214, 6.642], [2.559, 4.74, 5.488], [1.379, 4.453, 7.991], [7.413, 0.607, 9.798], [2.753, 0.63, 11.153], [1.242, 4.994, 6.44], [0.971, 6.608, 6.471], [2.43, 6.561, 9.435], [9.769, 1.56, 12.23], [8.838, 10.377, 9.883], [5.21, 10.038, 10.77], [7.221, 4.064, 10.0], [9.262, 3.897, 6.9], [3.867, 6.323, 8.729], [3.121, 8.786, 10.316], [5.434, 0.229, 8.156], [4.122, 8.143, 6.341], [0.599, 8.345, 10.484], [6.134, 4.733, 9.029], [9.126, 5.378, 7.542], [7.634, 10.082, 6.499], [3.843, 5.244, 7.535], [1.739, 10.014, 15.663], [5.593, 7.616, 21.467], [5.591, 10.339, 21.274], [0.658, 2.368, 17.443], [9.092, 7.615, 21.466], [7.344, 5.129, 23.229], [0.318, 7.448, 18.13], [7.359, 3.767, 19.528], [9.095, 10.338, 21.274], [0.342, 2.688, 23.279], [9.092, 3.836, 22.856], [9.262, 4.61, 19.234], [7.376, 2.334, 18.077], [3.841, 5.13, 23.229], [9.09, 2.365, 21.466], [3.73, 7.642, 17.536], [3.841, 7.938, 23.281], [7.342, 2.688, 23.284], [9.063, 10.067, 19.156], [0.281, 0.922, 19.327], [6.4, 3.994, 17.194], [9.094, 9.085, 22.857], [0.343, 7.937, 23.28], [0.343, 10.38, 23.231], [7.841, 9.798, 15.22], [2.354, 4.809, 19.08], [3.561, 8.572, 15.707], [9.118, 8.496, 17.779], [7.329, 6.325, 19.559], [7.246, 9.018, 19.508], [0.37, 8.876, 19.55], [0.341, 5.13, 23.229], [2.093, 3.835, 22.855], [7.248, 7.663, 18.022], [2.135, 6.33, 17.677], [3.885, 6.191, 19.617], [7.342, 10.378, 23.231], [3.779, 0.962, 19.646], [0.066, 0.598, 16.184], [9.094, 5.089, 21.271], [0.602, 3.72, 19.187], [2.093, 10.338, 21.274], [5.593, 5.09, 21.273], [5.593, 2.364, 21.468], [7.497, 1.809, 15.74], [5.593, 3.836, 22.856], [7.342, 6.5, 21.755], [1.692, 8.856, 17.427], [8.216, 0.445, 17.523], [0.305, 6.174, 19.648], [2.093, 2.364, 21.466], [7.264, 1.041, 19.693], [3.842, 2.688, 23.282], [3.842, 1.249, 21.757], [5.689, 5.02, 19.077], [7.343, 7.937, 23.283], [2.091, 5.089, 21.272], [2.092, 9.085, 22.856], [9.199, 3.016, 17.884], [3.821, 8.994, 19.008], [0.341, 6.5, 21.754], [5.593, 9.086, 22.857], [0.341, 1.249, 21.756], [2.092, 7.616, 21.464], [3.842, 10.379, 23.232], [4.194, 3.671, 19.17], [9.177, 5.921, 17.64], [1.995, 10.141, 19.14], [2.34, 0.851, 17.495], [7.341, 1.25, 21.757], [3.842, 6.5, 21.755], [5.552, 10.229, 19.188], [9.42, 1.004, 13.675], [8.579, 5.827, 15.919], [4.9, 2.823, 15.052], [0.81, 8.715, 14.504], [0.294, 3.298, 15.772], [2.445, 3.377, 17.543], [5.458, 6.566, 17.644], [2.84, 0.951, 14.725], [6.596, 3.408, 15.436], [6.508, 0.145, 16.317], [8.196, 4.343, 14.922], [10.291, 7.473, 13.876], [10.187, 6.08, 14.984], [3.756, 2.141, 18.102], [7.535, 7.294, 15.892], [5.904, 9.164, 17.368], [4.571, 9.032, 14.323], [10.114, 4.289, 14.598], [5.46, 1.266, 17.682], [8.985, 0.718, 15.35]]}, "run_times": ["melt and quench of 2 cells with the learned potential PET-MAD, 64 runs (164 atoms): 2,013 to 5,082 s each on 4 vCPUs (AMD EPYC, Intel Xeon).", "r²SCAN relaxation, 128 runs (164 atoms): 107 to 628 s each on 16 vCPUs (AMD EPYC, Intel Xeon).", "HSE06 single point, 4 runs (164 atoms): 346 to 918 s each on 16 vCPUs (AMD EPYC, Intel Xeon)."]}